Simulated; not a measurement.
{"formula": "Sr(HSeO3)2", "space_group": "P-1", "property": "spin–orbit splittings at the band edges", "method": {"name": "r²SCAN with spin–orbit coupling", "program": "dft", "known_error": "In our tests on 11 semiconductors with no atom heavier than tellurium, r²SCAN's split-off energies were typically 5% under the measured ones (in Carrier and Wei, arXiv:cond-mat/0403409), while its gaps are usually too narrow, and its spin splittings have had only one test against measurement (Sakano et al., arXiv:1205.3005)."}, "notes": ["The bands, and so the gap, were made self-consistent with spin–orbit coupling, with no atom moved.", "The crystal has an inversion, which with time reversal keeps every level twofold, so no band's spins are split.", "Coordinates of k are in the reciprocal axes of the conventional cell.", "The remaining notes are on the crystal's structure and ground state.", "The gap in r²SCAN+rVV10 is typically 20 to 30% too narrow, by our tests."], "structure": {"cell": {"a": 5.866, "b": 7.249, "c": 7.609, "alpha": 96.45, "beta": 104.37, "gamma": 106.39}, "sites": [["Sr", "2i", 0.166, 0.2817, 0.4469], ["H", "2i", 0.2461, 0.0359, 0.9465], ["H", "2i", 0.4385, 0.0454, 0.6909], ["Se", "2i", 0.1494, 0.7583, 0.2256], ["Se", "2i", 0.4272, 0.7013, 0.8617], ["O", "2i", 0.0516, 0.5579, 0.311], ["O", "2i", 0.0624, 0.9169, 0.3476], ["O", "2i", 0.2591, 0.1329, 0.0545], ["O", "2i", 0.2811, 0.8588, 0.7821], ["O", "2i", 0.4726, 0.5853, 0.6798], ["O", "2i", 0.4794, 0.8291, 0.3431]], "relaxed_in": "r²SCAN+rVV10", "starting_structure": "a calculated one from the Materials Project"}, "values": {"r²SCAN_gap_without_the_coupling_eV": 4.78, "r²SCAN_gap_with_the_coupling_eV": 4.78, "valence_top_at": "Γ", "conduction_bottom_at": "near k = (0.25, −0.23, 0.31)", "valence_spin_splitting_meV": 0, "valence_spin_splitting_coefficient_α_eV_Å": 0, "conduction_spin_splitting_meV": 0, "conduction_spin_splitting_coefficient_α_eV_Å": 0}, "ground_state": {"method": "r²SCAN+rVV10", "program": "dft", "energy_above_hull_meV_per_atom": 0, "magnetic_order": "none"}, "notes_on_the_results": {"notes": ["Without the coupling, neither edge is a threefold level that lies clear of the other bands, so no split-off energy is given."]}, "run_times": {"this_property": ["r²SCAN single point (22 atoms, 36 k-points): 14 s on 4 vCPUs (AMD EPYC).", "r²SCAN single point (22 atoms, 140 k-points): 13 s on 16 vCPUs (AMD EPYC).", "r²SCAN single point with band energies, 3 runs (22 atoms, 36 k-points): from 8 s (bands at 15 k-points) to 11 s (bands at 52 k-points) on 16 vCPUs (AMD EPYC), summing to 30 s.", "r²SCAN+SOC single point with band energies (22 atoms, 36 k-points, with a search for the band edges over many further k-points): 20 s on 16 vCPUs (AMD EPYC).", "Together these used 18 vCPU-minutes."]}}